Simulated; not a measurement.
{"series": "On the (110) face of a rutile dioxide, a metal atom takes 2 hfac", "what_changes": "the compound", "about": "These values are gathered from the members' own records, and the series may have further members that aren't given here. A pair of members is compared in the methods that have both. The methods disagree on it if two put it in opposite orders, each by more than any stated margin, and it's otherwise too close to tell if one is within that margin. Signs are counted likewise. A percentage is null where the mean size is within the margin. Agreement between methods doesn't show that they're right.", "quantities": [{"quantity": "the energy to take up the last ligand from its acid, in eV", "methods_and_checks": ["A model of a step in thermal atomic layer etching. Materials and reagents are varied systematically, so this pair needn't be a known or workable etch. Each value is the energy of its equation's right side less the left, so a large positive one is a very unfavourable step. What isn't in square brackets is a gas. Each gas is the one written molecule, though some would condense or form dimers, as those of Al and Ga do strongly. Plane-wave PAW DFT, with no zero-point terms. Learned potentials proposed the structures, r²SCAN+rVV10 converged them, and any other method is a single point on those. RPBE has no dispersion term, so can put a state that dispersion binds, as it does a large adsorbed molecule, far too high. This sort missed our check against whether acetylacetone etches oxide powders continuously, a little or not at all, which tests only an order. Over 9 cases, the energy of an atom's whole removal from one flat face in r²SCAN+rVV10 put 7 of 20 like pairs (35%) in the measured order, where the mark was 75% and chance gives 50%. So these energies alone don't tell which oxides an acid etches. No other acid was tested. Split afterwards, 4 of 6 pairs of one valence were right, but only 3 of the other 14. The likely reason is that these energies lack the entropy of the gas that is used up, and so favour a metal that takes more ligands. With two or more ligands on the atom, one search alone can miss a far lower form. "], "members": [{"member": "GeO₂", "note": "[Ge with 1 hfac, 1 H] + Hhfac → [Ge with 2 hfac, 2 H]. With 2 hfac, the Ge atom has moved 2.2 Å from its site, and is already partly removed. hfac is hexafluoroacetylacetonate. By a learned potential, the surface with 2 hfac on its Ge atom and 2 H on its O atoms is metastable by about 2.3 eV. Its own record lists a doubt.", "r²SCAN+rVV10": 0.33, "HSE06-D3(BJ)": 0.66, "rev-vdW-DF2": 0.45, "RPBE": 1.55, "ωB97M-V": 0.36}, {"member": "TiO₂", "note": "[Ti with 1 hfac, 1 H] + Hhfac → [Ti with 2 hfac, 2 H]. hfac is hexafluoroacetylacetonate. By a learned potential, the surface with 2 hfac on its Ti atom and 2 H on its O atoms is metastable by about 0.8 eV. Its own record lists a doubt.", "r²SCAN+rVV10": -0.8, "HSE06-D3(BJ)": -0.51, "rev-vdW-DF2": -0.5, "RPBE": 1.12, "ωB97M-V": -0.81}], "agreement": {"margin": 0.03, "all methods but RPBE": {"on_each_member's_sign": {"agree": 2, "disagree": 0}, "on_each_pair's_order": {"agree": 1, "disagree": 0}}, "all methods": {"on_each_member's_sign": {"agree": 1, "disagree": 1}, "on_each_pair's_order": {"agree": 1, "disagree": 0}}, "HSE06-D3(BJ) against r²SCAN+rVV10": {"on_each_member's_sign": {"agree": 2, "disagree": 0}, "on_each_pair's_order": {"agree": 1, "disagree": 0}, "mean_difference": 0.31, "mean_absolute_difference_as_percent_of_the_mean_size": 54.9, "mean_absolute_difference_in_changes_between_members_as_percent_of_their_mean_size": 3.5}, "rev-vdW-DF2 against r²SCAN+rVV10": {"on_each_member's_sign": {"agree": 2, "disagree": 0}, "on_each_pair's_order": {"agree": 1, "disagree": 0}, "mean_difference": 0.21, "mean_absolute_difference_as_percent_of_the_mean_size": 37.2, "mean_absolute_difference_in_changes_between_members_as_percent_of_their_mean_size": 15.9}, "ωB97M-V against r²SCAN+rVV10": {"on_each_member's_sign": {"agree": 2, "disagree": 0}, "on_each_pair's_order": {"agree": 1, "disagree": 0}, "mean_difference": 0.01, "mean_absolute_difference_as_percent_of_the_mean_size": 3.5, "mean_absolute_difference_in_changes_between_members_as_percent_of_their_mean_size": 3.5}, "RPBE against r²SCAN+rVV10": {"on_each_member's_sign": {"agree": 1, "disagree": 1}, "on_each_pair's_order": {"agree": 1, "disagree": 0}, "mean_difference": 1.57, "mean_absolute_difference_as_percent_of_the_mean_size": 277.9, "mean_absolute_difference_in_changes_between_members_as_percent_of_their_mean_size": 61.9}}}]}